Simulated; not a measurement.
{"formula": "Hf5Zr2N2", "space_group": "C2/m", "property": "relaxed structure and formation energy", "method": {"name": "r²SCAN", "program": "dft", "known_error": "On compounds other than oxides and halides in our tests, it missed measured formation enthalpies by 0.06 eV per atom and volumes by 1.6% on average. Its competing phases and elements may have used any of our builds. Put on one zero, their energies agreed within 0.13 meV per atom in nine of ten, but about one magnetic run in fifty ended in another state."}, "notes": ["A learned potential took the relaxation's first steps, and DFT finished it. No distortion of lower symmetry was looked for, except any that an order of spins or orbitals brings, so the crystal may be unstable against one.", "The values with spin–orbit coupling rest on a further run, with no atom moved. All the others leave it out.", "The hull is built from a list of measured and predicted phases of these elements, in the same method. Most of those were relaxed by a learned potential and then loosely by DFT, which in a few left the potential's cell as it was.", "In our tests the cohesive energies of 22 transition metals missed by 0.4 eV per atom on average, and a compound carries its elements' errors in proportion.", "The states at the Fermi level are averaged over about 0.1 eV.", "A label such as Hf1 counts that element's sites, in the structure's order.", "The formation energy is relative to hcp Hf, ω-Zr (lower in r²SCAN than its usual form) and N₂ molecules.", "Our list of phases has no other structure of this formula, so none was compared."], "values": {"formation_energy_eV_per_atom": -0.837, "energy_above_hull_meV_per_atom": 99, "cohesive_energy_eV_per_atom": 6.7, "band_gap_eV": 0.0, "states_at_fermi_level_per_eV_per_atom": 0.86, "unenhanced_sommerfeld_coefficient_mJ_per_K2_per_mol_of_atoms": 2.03, "density_g_per_cm3": 11.2, "volume_Å3_per_atom": 18.17, "magnetic_order": "none", "formation_energy_with_spin_orbit_eV_per_atom": -0.838, "band_gap_with_spin_orbit_eV": 0.0, "states_at_fermi_level_with_spin_orbit_per_eV_per_atom": 0.86, "dimensions_of_bonding": 3, "is_polar": false, "nearest_neighbours_Å": {"Hf–N": 2.22, "Zr–N": 2.31}, "neighbours": {"Hf1": "2 N at 2.24 Å (180° apart), 8 Hf (2 at 3.17, 4 at 3.19 and 2 at 3.20 Å) and 4 Zr at 3.26 Å", "Hf2": "1 N at 2.23 Å, 5 Zr (1 at 3.13, 2 at 3.17 and 2 at 3.20 Å) and 7 Hf at 3.17 to 3.36 Å", "Hf3": "3 N (2 at 2.22 and 1 at 2.23 Å), 8 Hf at 3.09 to 3.36 Å and 4 Zr (2 at 3.17, 1 at 3.23 and 1 at 3.40 Å)", "Zr": "1 N at 2.31 Å, 11 Hf at 3.13 to 3.40 Å and 1 Zr at 3.17 Å", "N": "5 Hf (2 at 2.22, 2 at 2.23 and 1 at 2.24 Å) and 1 Zr at 2.31 Å [NHf₅Zr octahedron]"}, "lowest_mixture_of_other_formulas": [{"formula": "Hf3N", "space_group": "P6_322", "share_of_atoms": 0.667, "formation_energy_eV_per_atom": -1.051, "structure_is_from": "Alexandria"}, {"formula": "HfZr2", "space_group": "P6/mmm", "share_of_atoms": 0.167, "formation_energy_eV_per_atom": -0.03, "structure_is_from": "OQMD"}, {"formula": "Zr2N", "space_group": "P4_2/mnm", "share_of_atoms": 0.167, "formation_energy_eV_per_atom": -1.38, "structure_is_from": "the Materials Project"}], "energy_above_that_mixture_meV_per_atom": 99}, "structure": {"cell": {"a": 10.265, "b": 4.438, "c": 7.252, "beta": 98.11}, "sites": [["Hf", "2a", 0, 0, 0], ["Hf", "4i", 0.1414, 0, 0.4185], ["Hf", "4i", 0.2836, 0, 0.8657], ["Zr", "4i", 0.4213, 0, 0.2953], ["N", "4i", 0.2091, 0, 0.1398]], "relaxed_in": "r²SCAN", "before_relaxation": {"source": "a calculated one from the Alexandria database", "space_group": "C2/m", "cell": {"a": 10.301, "b": 4.445, "c": 7.261, "beta": 98.04}, "sites": [["Hf", "2a", 0, 0, 0], ["Hf", "4i", 0.1421, 0, 0.4178], ["Hf", "4i", 0.2832, 0, 0.8661], ["Zr", "4i", 0.4233, 0, 0.2948], ["N", "4i", 0.2095, 0, 0.1396]]}}, "notes_on_the_results": {"notes": ["Through its 2 N, Hf1 shares corners with 8 Hf (Hf–N–Hf 91°). Through its 1 N, Hf2 shares corners with 4 Hf (Hf–N–Hf 91 to 178°). Through its 3 N, Hf3 shares edges with 2 Hf, and corners with 8 Hf (Hf–N–Hf 91 to 178°). That count leaves out Zr.", "No lower state came from starting with parallel or opposed spins."]}, "run_times": {"relaxation_and_ground_state": ["The learned potential PET-MAD, first guess at the structure, which DFT may not use (9 atoms): 16 s on 4 vCPUs (AMD EPYC).", "r²SCAN single point, 3 runs (9 atoms): from 16 s (200 k-points, light settings) to 34 s (64 k-points, spin-polarised) on 4 vCPUs (AMD EPYC), summing to 69 s.", "r²SCAN single point, 13 runs: from 9 s (9 atoms, 200 k-points, spin-polarised, light settings) to 24 s (18 atoms, 120 k-points, spin-polarised, light settings) on 16 vCPUs (AMD EPYC), summing to 3.0 min.", "r²SCAN relaxation, 2 runs (9 atoms): 18 s (240 k-points, 6 steps) and 19 s (576 k-points, 5 steps) on 16 vCPUs (AMD EPYC).", "r²SCAN single point with band energies (9 atoms, 288 k-points, bands at 424 k-points): 15 s on 16 vCPUs (AMD EPYC).", "r²SCAN single point with density of states (9 atoms, 162 k-points, 1,296-point k-mesh for the density of states): 13 s on 16 vCPUs (AMD EPYC).", "r²SCAN+SOC single point with density of states (9 atoms, 162 k-points, 1,296-point k-mesh for the density of states): 54 s on 16 vCPUs (AMD EPYC).", "Together these used 85 vCPU-minutes."]}}